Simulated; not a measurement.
{"formula": "La2Ir3CuSn4", "space_group": "P-4m2", "property": "electric field gradients and quadrupole couplings", "method": {"name": "r²SCAN", "program": "dft", "known_error": "These runs use's own PAW data, which differ from the ground state's."}, "notes": ["The gradients are for atoms at rest. Vzz is the tensor's principal value of largest size. A coupling is the size of eQVzz/h, for the isotope's tabulated quadrupole moment Q (Stone, IAEA, INDC(NDS)-0833, 2021). A site's number counts its element's sites in the structure's order.", "Spin–orbit coupling is left out, which can move the gradients at and beside Ir and Sn. In our tests it moved some heavy elements' by next to nothing, and Bi's in Bi₂Se₃ by over half."], "caution": "Some of these results are doubtful; see the notes after them.", "values": {"sites": {"La": {"Vzz_1e21_V_per_m2": 7.12, "asymmetry": 0.55, "isotope": "139La", "quadrupole_coupling_size_MHz": 35.4, "highest_NQR_line_MHz": 7.36}, "Ir1": {"Vzz_1e21_V_per_m2": -4.62, "asymmetry": 0.0, "Vzz_axis": "along c", "isotope": "191Ir", "quadrupole_coupling_size_MHz": 91.1, "highest_NQR_line_MHz": 45.6}, "Ir2": {"Vzz_1e21_V_per_m2": 2.47, "asymmetry": 0.23, "Vzz_axis": "at right angles to c", "isotope": "191Ir", "quadrupole_coupling_size_MHz": 48.8, "highest_NQR_line_MHz": 24.6}, "Cu": {"Vzz_1e21_V_per_m2": 2.02, "asymmetry": 0.0, "isotope": "63Cu", "quadrupole_coupling_size_MHz": 10.8, "highest_NQR_line_MHz": 5.38}, "Sn1": {"Vzz_1e21_V_per_m2": -7.31, "asymmetry": 0.0}, "Sn2": {"Vzz_1e21_V_per_m2": -7.06, "asymmetry": 0.0}, "Sn3": {"Vzz_1e21_V_per_m2": 8.6, "asymmetry": 0.1}}}, "structure": {"cell": {"a": 4.534, "c": 10.713}, "sites": [["La", "2g", 0, 0.5, 0.2494], ["Ir", "1a", 0, 0, 0], ["Ir", "2g", 0, 0.5, 0.6311], ["Cu", "1b", 0.5, 0.5, 0], ["Sn", "1c", 0.5, 0.5, 0.5], ["Sn", "1d", 0, 0, 0.5], ["Sn", "2g", 0, 0.5, 0.8733]], "relaxed_in": "r²SCAN", "starting_structure": "a calculated one from the Alexandria database"}, "ground_state": {"method": "r²SCAN", "program": "dft", "energy_above_hull_meV_per_atom": 36, "magnetic_order": "none"}, "notes_on_the_results": {"notes": ["At Ir1, a coarser mesh of k-points changes the gradient by 7%.", "By Löwdin's projections in the DFT code, Ir1's d orbitals hold 8.25 electrons, and dxy + dx²−y² − (dxz + dyz)/2 − dz² is −0.09, with z along the axis of Vzz; Ir2's d orbitals hold 8.24 electrons, and dxy + dx²−y² − (dxz + dyz)/2 − dz² is +0.02, with z along the axis of Vzz. These counts move charge from anions to cations, so they compare only between sites with like neighbours, and to about 0.03 electron. A positive imbalance makes Vzz more positive, but uneven p orbitals, which aren't counted, often outweigh it.", "The gradient at Ir1 and Ir2 is less sure than the known error says.", "At La, Cu, Sn1, Sn2 and Sn3, a coarser mesh of k-points may change the gradient by up to a quarter, or by 0.04 × 10²¹ V/m² where it is small."]}, "run_times": {"this_property": ["r²SCAN single point with electric field gradients (10 atoms, 1,800 k-points): 3.2 min on 4 vCPUs (Intel Xeon).", "r²SCAN single point with electric field gradients on a coarser k-mesh as a check (10 atoms, 784 k-points): 3.1 min on 4 vCPUs (Intel Xeon).", "r²SCAN single point (10 atoms, 384 k-points): 32 s on 4 vCPUs (AMD EPYC).", "Together these used 28 vCPU-minutes."]}}